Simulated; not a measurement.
{"formula": "Sc4C3", "space_group": "I-43d", "property": "core-level binding energy in X-ray photoemission", "of": {"line": "Sc 2p3/2"}, "method": {"name": "HSE06 without the valence electrons' spin–orbit coupling, with a core electron taken out of one atom in a supercell of 56 atoms, and the valence electrons relaxed (ΔSCF)", "program": "dft", "known_error": "In our tests without moments, this calculation in HSE06 missed 25 measured lines of B to Ti by 0.45 eV on average, mostly on the low side."}, "notes": ["The hole leaves the supercell charged. The DFT code adds 0.14 eV for its periodic images, with the electrons' permittivity of 16.2 that it gives in r²SCAN.", "Counted from the valence band's top, an energy tells as much of that top as of the atom's charge, and a spectrum that is counted from the Fermi level would lie higher.", "The energies are the calculation's own, with no measured line to set their scale. In the supercell, the DFT code's search for a lower state of the electrons was off. Satellites, vibrations and surfaces are left out.", "The remaining notes are on the crystal's structure and ground state.", "In an intermetallic compound, boride, carbide or silicide of a transition metal, the gap in r²SCAN can be too wide as well as too narrow."], "values": {"binding_energy_from_the_valence_band_top_eV": 398.29, "counted_from": "the valence band's top"}, "structure": {"cell": {"a": 7.203}, "sites": [["Sc", "16c", 0.0491, 0.0491, 0.0491], ["C", "12a", 0.375, 0, 0.25]], "relaxed_in": "r²SCAN", "starting_structure": "a calculated one from the Materials Project"}, "ground_state": {"method": "r²SCAN", "program": "dft", "energy_above_hull_meV_per_atom": 0, "magnetic_order": "none"}, "notes_on_the_results": {"notes": ["The same calculation in plain r²SCAN gives 400.84 eV. Part of that difference is the core's own, and alike in all of the element's crystals."]}, "run_times": {"this_property": ["HSE06 single point (14 atoms, 32 k-points): 18 s on 16 vCPUs (AMD EPYC).", "r²SCAN DFPT permittivity and Born charges with their ground state (14 atoms, 6×6×6 k-mesh, 10×10×10 k-mesh for the density and further k-points of its own for the field's response): 33 s on 16 vCPUs (AMD EPYC).", "pydefect, image-charge correction: 3 s on 4 vCPUs (Intel Xeon).", "HSE06 ΔSCF core-level binding energy from a ground state and a spin-polarised core-hole run (56 atoms, 2×2×2 k-mesh): 14 min on 16 vCPUs (AMD EPYC).", "r²SCAN single point (14 atoms, 32 k-points): 4 s on 4 vCPUs (AMD EPYC).", "r²SCAN ΔSCF core-level binding energy from a ground state and a spin-polarised core-hole run (56 atoms, 2×2×2 k-mesh): 31 s on 16 vCPUs (AMD EPYC).", "Together these used 4.2 vCPU-hours."]}}